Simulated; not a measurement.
{"material": "amorphous TaYO₄ on 4H-SiC", "family": "amorphous insulators on GaN and silicon carbide", "design": {"channel": "4H-SiC", "host": "Y", "guest": "Ta", "share": 0.5, "nitrogen": 0}, "what": "one periodic stack of amorphous TaYO₄ and 4H-SiC(0001), with two interfaces", "formula": "Ta15Y15C120H24O72Si120", "method": "Quenched from the melt with the learned potential PET-MAD, and partly relaxed in r²SCAN with the channel's inner planes held. The barriers use this stack's line-up, HSE06 edges for the channel, and dielectric-dependent PBE0 edges for the vibrating glass. The channel is two mirrored halves, whose backs are capped with hydrogen and face each other across a gap.", "check_against_measurements": {"summary": "Barriers for holes were compared with 18 photoemission values from three groups, mostly of simple oxides on GaN. A change of insulator within one group's values was 0.63 eV off, against 1.03 eV for predicting no change, but among the metal oxides alone it was hardly better than predicting no change. Barriers for electrons failed the same check (1.6 eV off, no better than no change), and oxynitrides, the interface's own dipole and the other properties are unchecked.", "properties": {"barrier for holes": {"bar": "missed, with an error in a change of 0.63 eV, where 0.5 was allowed and predicting no change gives 1.03", "least_change_taken_as_resolved": "0.65 eV"}}, "failed": {"barrier for electrons": "an error in a change of 1.63 eV, against a bar of 0.50 and 1.60 for predicting no change"}}, "known_limit": "Against 12 measured cases on GaN and SiC, ten of this method's conduction edges were within about 0.8 eV, as often high as low. MgO's was about 3 eV too low, and that of an oxide of Al and Ti 1.5 eV too high. So a change in the barrier for electrons between insulators was no better than predicting none.", "caveats": ["By our own rule, a cell is partly crystallised if its cations' strongest Bragg peak is over half a perfect crystal's. Glassy ones have 0.15 to 0.4 of it, and some lie between.", "The hybrid's gaps of these glasses can miss those of real films by about 2 eV either way. Silica's is 9.9 eV against a measured 8.9 (Afanas'ev and Stesmans, 2000), and MgO's barriers on GaN are 2.3 eV for holes and 0.1 for electrons, against a measured 1.2 and 2.8 (Supardan and colleagues, 2019)."], "quench_ps": 13.8, "partly_crystallised": false, "strongest_bragg_peak_of_the_cations": 0.355, "barriers_ev": {"electrons": 0.385, "holes": 2.404}, "r2scan_gap_at_one_k_point_ev": 2.42, "largest_force_left_ev_angstrom": 0.049, "structure_from_learned_potential": {"lattice_angstrom": [[9.228, 5.328, 0.0], [-9.228, 5.328, 0.0], [0.0, 0.0, 45.417]], "sites_fractional": [["Si", 0.0017, 0.4986, 0.6022], ["Si", 0.172, 0.8363, 0.6025], ["Si", 0.0026, 0.0035, 0.604], ["Si", 0.17, 0.3384, 0.6031], ["Si", 0.3363, 0.6697, 0.6008], ["Si", 0.3325, 0.1673, 0.6031], ["Si", 0.5016, 0.5035, 0.6035], ["Si", 0.6699, 0.8388, 0.6054], ["Si", 0.5051, 0.0027, 0.6046], ["Si", 0.666, 0.3335, 0.6029], ["Si", 0.8322, 0.666, 0.606], ["Si", 0.8388, 0.1731, 0.6018], ["C", 0.1676, 0.6681, 0.5887], ["C", 0.3375, 0.0024, 0.5898], ["C", 0.1673, 0.1688, 0.5894], ["C", 0.3372, 0.5032, 0.589], ["C", 0.5043, 0.8371, 0.5897], ["C", 0.5001, 0.3357, 0.5897], ["C", 0.6691, 0.6704, 0.5908], ["C", 0.8353, 0.0015, 0.59], ["C", 0.6679, 0.1688, 0.5894], ["C", 0.8341, 0.5012, 0.5905], ["C", 0.0009, 0.8333, 0.5912], ["C", 0.0047, 0.3371, 0.5881], ["Si", 0.1665, 0.6669, 0.5474], ["Si", 0.3342, 0.0004, 0.5481], ["Si", 0.1663, 0.1668, 0.548], ["Si", 0.3342, 0.5003, 0.5476], ["Si", 0.5014, 0.8345, 0.5481], ["Si", 0.4997, 0.3338, 0.548], ["Si", 0.6672, 0.6677, 0.5486], ["Si", 0.8334, 0.9997, 0.5483], ["Si", 0.6663, 0.1669, 0.548], ["Si", 0.8332, 0.5003, 0.5483], ["Si", 0.9997, 0.833, 0.5486], ["Si", 0.0009, 0.334, 0.5474], ["C", 0.1667, 0.5, 0.5342], ["C", 0.3333, 0.8333, 0.5342], ["C", 0.1667, 1.0, 0.5342], ["C", 0.3333, 0.3333, 0.5342], ["C", 0.5, 0.6667, 0.5342], ["C", 0.5, 0.1667, 0.5342], ["C", 0.6667, 0.5, 0.5342], ["C", 0.8333, 0.8333, 0.5342], ["C", 0.6667, 1.0, 0.5342], ["C", 0.8333, 0.3333, 0.5342], ["C", 0.0, 0.6667, 0.5342], ["C", 0.0, 0.1667, 0.5342], ["Si", 0.1667, 0.5, 0.4925], ["Si", 0.3333, 0.8333, 0.4925], ["Si", 0.1667, 1.0, 0.4925], ["Si", 0.3333, 0.3333, 0.4925], ["Si", 0.5, 0.6667, 0.4925], ["Si", 0.5, 0.1667, 0.4925], ["Si", 0.6667, 0.5, 0.4925], ["Si", 0.8333, 0.8333, 0.4925], ["Si", 0.6667, 1.0, 0.4925], ["Si", 0.8333, 0.3333, 0.4925], ["Si", 0.0, 0.6667, 0.4925], ["Si", 0.0, 0.1667, 0.4925], ["C", 0.1667, 0.6667, 0.4786], ["C", 0.3333, 0.0, 0.4786], ["C", 0.1667, 0.1667, 0.4786], ["C", 0.3333, 0.5, 0.4786], ["C", 0.5, 0.8333, 0.4786], ["C", 0.5, 0.3333, 0.4786], ["C", 0.6667, 0.6667, 0.4786], ["C", 0.8333, 0.0, 0.4786], ["C", 0.6667, 0.1667, 0.4786], ["C", 0.8333, 0.5, 0.4786], ["C", 0.0, 0.8333, 0.4786], ["C", 0.0, 0.3333, 0.4786], ["Si", 0.1667, 0.6667, 0.4371], ["Si", 0.3333, 0.0, 0.4371], ["Si", 0.1667, 0.1667, 0.4371], ["Si", 0.3333, 0.5, 0.4371], ["Si", 0.5, 0.8333, 0.4371], ["Si", 0.5, 0.3333, 0.4371], ["Si", 0.6667, 0.6667, 0.4371], ["Si", 0.8333, 0.0, 0.4371], ["Si", 0.6667, 0.1667, 0.4371], ["Si", 0.8333, 0.5, 0.4371], ["Si", 0.0, 0.8333, 0.4371], ["Si", 0.0, 0.3333, 0.4371], ["C", 1.0, 0.5, 0.4233], ["C", 0.1667, 0.8333, 0.4233], ["C", 0.0, 0.0, 0.4233], ["C", 0.1667, 0.3333, 0.4233], ["C", 0.3333, 0.6667, 0.4233], ["C", 0.3333, 0.1667, 0.4233], ["C", 0.5, 0.5, 0.4233], ["C", 0.6667, 0.8333, 0.4233], ["C", 0.5, 1.0, 0.4233], ["C", 0.6667, 0.3333, 0.4233], ["C", 0.8333, 0.6667, 0.4233], ["C", 0.8333, 0.1667, 0.4233], ["Si", 1.0, 0.5, 0.3816], ["Si", 0.1667, 0.8333, 0.3816], ["Si", 0.0, 0.0, 0.3816], ["Si", 0.1667, 0.3333, 0.3816], ["Si", 0.3333, 0.6667, 0.3816], ["Si", 0.3333, 0.1667, 0.3816], ["Si", 0.5, 0.5, 0.3816], ["Si", 0.6667, 0.8333, 0.3816], ["Si", 0.5, 1.0, 0.3816], ["Si", 0.6667, 0.3333, 0.3816], ["Si", 0.8333, 0.6667, 0.3816], ["Si", 0.8333, 0.1667, 0.3816], ["C", 0.1667, 0.6667, 0.3678], ["C", 0.3333, 0.0, 0.3678], ["C", 0.1667, 0.1667, 0.3678], ["C", 0.3333, 0.5, 0.3678], ["C", 0.5, 0.8333, 0.3678], ["C", 0.5, 0.3333, 0.3678], ["C", 0.6667, 0.6667, 0.3678], ["C", 0.8333, 0.0, 0.3678], ["C", 0.6667, 0.1667, 0.3678], ["C", 0.8333, 0.5, 0.3678], ["C", 0.0, 0.8333, 0.3678], ["C", 0.0, 0.3333, 0.3678], ["H", 0.1667, 0.6667, 0.3442], ["H", 0.3333, 0.0, 0.3442], ["H", 0.1667, 0.1667, 0.3442], ["H", 0.3333, 0.5, 0.3442], ["H", 0.5, 0.8333, 0.3442], ["H", 0.5, 0.3333, 0.3442], ["H", 0.6667, 0.6667, 0.3442], ["H", 0.8333, 0.0, 0.3442], ["H", 0.6667, 0.1667, 0.3442], ["H", 0.8333, 0.5, 0.3442], ["H", 0.0, 0.8333, 0.3442], ["H", 0.0, 0.3333, 0.3442], ["Si", 0.9943, 0.4979, 0.0003], ["Si", 0.1629, 0.8317, 0.9983], ["Si", 0.9986, 0.001, 0.001], ["Si", 0.165, 0.3378, 0.9974], ["Si", 0.3295, 0.6685, 0.9996], ["Si", 0.3318, 0.1686, 0.9997], ["Si", 0.4947, 0.5018, 0.0016], ["Si", 0.6617, 0.8319, 0.0003], ["Si", 0.4964, 0.0023, 0.9985], ["Si", 0.6647, 0.3366, 0.0011], ["Si", 0.8311, 0.6696, 0.9998], ["Si", 0.8252, 0.1609, 0.0004], ["C", 0.1621, 0.6659, 0.0137], ["C", 0.3291, 0.0005, 0.0127], ["C", 0.1656, 0.1701, 0.0124], ["C", 0.3286, 0.5006, 0.0139], ["C", 0.4978, 0.8356, 0.0134], ["C", 0.497, 0.3344, 0.0143], ["C", 0.6638, 0.667, 0.0139], ["C", 0.8299, 0.9972, 0.0143], ["C", 0.6628, 0.1687, 0.0139], ["C", 0.8305, 0.5026, 0.0139], ["C", 0.9984, 0.8343, 0.0139], ["C", 0.9962, 0.3308, 0.0131], ["Si", 0.1659, 0.6666, 0.0551], ["Si", 0.3324, 0.9999, 0.0548], ["Si", 0.1667, 0.1677, 0.0549], ["Si", 0.3319, 0.4998, 0.0553], ["Si", 0.4997, 0.8339, 0.0551], ["Si", 0.4994, 0.3331, 0.0557], ["Si", 0.6664, 0.667, 0.0556], ["Si", 0.8326, 0.9993, 0.0557], ["Si", 0.6659, 0.167, 0.0553], ["Si", 0.8331, 0.5006, 0.0555], ["Si", 1.0, 0.8333, 0.0553], ["Si", 0.9999, 0.333, 0.0549], ["C", 0.1667, 0.5, 0.0692], ["C", 0.3333, 0.8333, 0.0692], ["C", 0.1667, 1.0, 0.0692], ["C", 0.3333, 0.3333, 0.0692], ["C", 0.5, 0.6667, 0.0692], ["C", 0.5, 0.1667, 0.0692], ["C", 0.6667, 0.5, 0.0692], ["C", 0.8333, 0.8333, 0.0692], ["C", 0.6667, 1.0, 0.0692], ["C", 0.8333, 0.3333, 0.0692], ["C", 0.0, 0.6667, 0.0692], ["C", 0.0, 0.1667, 0.0692], ["Si", 0.1667, 0.5, 0.1109], ["Si", 0.3333, 0.8333, 0.1109], ["Si", 0.1667, 1.0, 0.1109], ["Si", 0.3333, 0.3333, 0.1109], ["Si", 0.5, 0.6667, 0.1109], ["Si", 0.5, 0.1667, 0.1109], ["Si", 0.6667, 0.5, 0.1109], ["Si", 0.8333, 0.8333, 0.1109], ["Si", 0.6667, 1.0, 0.1109], ["Si", 0.8333, 0.3333, 0.1109], ["Si", 0.0, 0.6667, 0.1109], ["Si", 0.0, 0.1667, 0.1109], ["C", 0.1667, 0.6667, 0.1248], ["C", 0.3333, 0.0, 0.1248], ["C", 0.1667, 0.1667, 0.1248], ["C", 0.3333, 0.5, 0.1248], ["C", 0.5, 0.8333, 0.1248], ["C", 0.5, 0.3333, 0.1248], ["C", 0.6667, 0.6667, 0.1248], ["C", 0.8333, 0.0, 0.1248], ["C", 0.6667, 0.1667, 0.1248], ["C", 0.8333, 0.5, 0.1248], ["C", 0.0, 0.8333, 0.1248], ["C", 0.0, 0.3333, 0.1248], ["Si", 0.1667, 0.6667, 0.1663], ["Si", 0.3333, 0.0, 0.1663], ["Si", 0.1667, 0.1667, 0.1663], ["Si", 0.3333, 0.5, 0.1663], ["Si", 0.5, 0.8333, 0.1663], ["Si", 0.5, 0.3333, 0.1663], ["Si", 0.6667, 0.6667, 0.1663], ["Si", 0.8333, 0.0, 0.1663], ["Si", 0.6667, 0.1667, 0.1663], ["Si", 0.8333, 0.5, 0.1663], ["Si", 0.0, 0.8333, 0.1663], ["Si", 0.0, 0.3333, 0.1663], ["C", 1.0, 0.5, 0.1801], ["C", 0.1667, 0.8333, 0.1801], ["C", 0.0, 0.0, 0.1801], ["C", 0.1667, 0.3333, 0.1801], ["C", 0.3333, 0.6667, 0.1801], ["C", 0.3333, 0.1667, 0.1801], ["C", 0.5, 0.5, 0.1801], ["C", 0.6667, 0.8333, 0.1801], ["C", 0.5, 1.0, 0.1801], ["C", 0.6667, 0.3333, 0.1801], ["C", 0.8333, 0.6667, 0.1801], ["C", 0.8333, 0.1667, 0.1801], ["Si", 1.0, 0.5, 0.2218], ["Si", 0.1667, 0.8333, 0.2218], ["Si", 0.0, 0.0, 0.2218], ["Si", 0.1667, 0.3333, 0.2218], ["Si", 0.3333, 0.6667, 0.2218], ["Si", 0.3333, 0.1667, 0.2218], ["Si", 0.5, 0.5, 0.2218], ["Si", 0.6667, 0.8333, 0.2218], ["Si", 0.5, 1.0, 0.2218], ["Si", 0.6667, 0.3333, 0.2218], ["Si", 0.8333, 0.6667, 0.2218], ["Si", 0.8333, 0.1667, 0.2218], ["C", 0.1667, 0.6667, 0.2356], ["C", 0.3333, 0.0, 0.2356], ["C", 0.1667, 0.1667, 0.2356], ["C", 0.3333, 0.5, 0.2356], ["C", 0.5, 0.8333, 0.2356], ["C", 0.5, 0.3333, 0.2356], ["C", 0.6667, 0.6667, 0.2356], ["C", 0.8333, 0.0, 0.2356], ["C", 0.6667, 0.1667, 0.2356], ["C", 0.8333, 0.5, 0.2356], ["C", 0.0, 0.8333, 0.2356], ["C", 0.0, 0.3333, 0.2356], ["H", 0.1667, 0.6667, 0.2592], ["H", 0.3333, 0.0, 0.2592], ["H", 0.1667, 0.1667, 0.2592], ["H", 0.3333, 0.5, 0.2592], ["H", 0.5, 0.8333, 0.2592], ["H", 0.5, 0.3333, 0.2592], ["H", 0.6667, 0.6667, 0.2592], ["H", 0.8333, 0.0, 0.2592], ["H", 0.6667, 0.1667, 0.2592], ["H", 0.8333, 0.5, 0.2592], ["H", 0.0, 0.8333, 0.2592], ["H", 0.0, 0.3333, 0.2592], ["O", 0.3826, 0.9768, 0.7233], ["Y", 0.0144, 0.6616, 0.9326], ["Ta", 0.1159, 0.5067, 0.7765], ["O", 0.6559, 0.3517, 0.964], ["O", 0.4321, 0.7763, 0.9058], ["O", 0.6661, 0.8462, 0.6421], ["Y", 0.1505, 0.7714, 0.7306], ["O", 0.5245, 0.2858, 0.9057], ["O", 0.5228, 0.0421, 0.8811], ["Y", 0.3262, 0.5666, 0.9259], ["O", 0.7722, 0.4757, 0.8841], ["O", 0.0166, 0.5031, 0.6387], ["O", 0.766, 0.4835, 0.6963], ["O", 0.0249, 0.956, 0.8501], ["Y", 0.9892, 0.5001, 0.8587], ["O", 0.0141, 0.482, 0.8089], ["O", 0.0568, 0.0714, 0.7573], ["O", 0.8057, 0.2781, 0.8518], ["Y", 0.7673, 0.069, 0.6732], ["O", 0.4539, 0.2294, 0.7699], ["Ta", 0.9963, 0.1698, 0.7294], ["O", 0.1012, 0.7606, 0.8867], ["Ta", 0.5917, 0.485, 0.8757], ["O", 0.2328, 0.5871, 0.8585], ["O", 0.4881, 0.4975, 0.9651], ["O", 0.9641, 0.671, 0.8378], ["O", 0.5848, 0.8732, 0.7044], ["O", 0.7234, 0.6742, 0.862], ["Ta", 0.4404, 0.2633, 0.8096], ["Y", 0.4101, 0.0716, 0.6736], ["O", 0.4632, 0.2994, 0.6876], ["O", 0.6323, 0.1516, 0.7004], ["O", 0.8201, 0.6572, 0.6422], ["O", 0.7557, 0.2242, 0.912], ["O", 0.1924, 0.2622, 0.7156], ["O", 0.1509, 0.8199, 0.9629], ["O", 0.6229, 0.6109, 0.6936], ["O", 0.3294, 0.6688, 0.9645], ["O", 0.3261, 0.161, 0.6389], ["O", 0.8601, 0.8003, 0.7979], ["Ta", 0.5761, 0.0019, 0.7302], ["Ta", 0.6628, 0.2407, 0.8784], ["O", 0.3486, 0.1935, 0.9626], ["Ta", 0.9398, 0.7766, 0.8666], ["O", 0.2806, 0.6733, 0.6921], ["Ta", 0.5036, 0.3485, 0.943], ["Y", 0.1738, 0.1966, 0.6685], ["O", 0.5296, 0.9745, 0.7727], ["O", 0.9273, 0.0227, 0.6971], ["O", 0.031, 0.3206, 0.759], ["Y", 0.0735, 0.9941, 0.8021], ["O", 0.9737, 0.4847, 0.9645], ["Y", 0.6086, 0.9854, 0.9274], ["Ta", 0.6678, 0.6713, 0.7951], ["O", 0.6683, 0.8271, 0.9632], ["Y", 0.487, 0.6899, 0.6719], ["O", 0.6526, 0.3395, 0.6393], ["Ta", 0.3571, 0.9038, 0.7927], ["Ta", 0.1588, 0.6594, 0.6608], ["O", 0.6333, 0.6722, 0.7545], ["Y", 0.8325, 0.3537, 0.7265], ["O", 0.9204, 0.7638, 0.7262], ["Ta", 0.3707, 0.6022, 0.8312], ["O", 0.3302, 0.6709, 0.6371], ["O", 0.7361, 0.4719, 0.7527], ["O", 0.0877, 0.5027, 0.9099], ["O", 0.1812, 0.349, 0.6384], ["O", 0.2815, 0.5047, 0.7973], ["O", 0.0083, 0.0056, 0.6402], ["O", 0.993, 0.9964, 0.9641], ["Y", 0.9633, 0.3078, 0.9368], ["O", 0.4365, 0.4975, 0.8535], ["O", 0.2598, 0.7198, 0.7698], ["O", 0.1862, 0.8311, 0.6395], ["O", 0.2043, 0.9302, 0.7725], ["O", 0.4981, 0.0085, 0.9634], ["O", 0.7761, 0.1108, 0.7413], ["O", 0.1877, 0.0063, 0.6934], ["O", 0.8966, 0.774, 0.9109], ["Y", 0.3263, 0.834, 0.8737], ["O", 0.8092, 0.1402, 0.9652], ["O", 0.0462, 0.6942, 0.6868], ["O", 0.5808, 0.4761, 0.8049], ["O", 0.5065, 0.5032, 0.9118], ["O", 0.3799, 0.0563, 0.8191], ["O", 0.9465, 0.2753, 0.6993], ["O", 0.508, 0.5106, 0.6406], ["O", 0.3635, 0.7978, 0.8257], ["O", 0.5132, 0.0059, 0.6406], ["Ta", 0.6193, 0.4502, 0.668], ["O", 0.8095, 0.9768, 0.915], ["O", 0.0226, 0.5495, 0.7442], ["Y", 0.2771, 0.1303, 0.7379], ["Y", 0.961, 0.843, 0.6761], ["O", 0.1647, 0.3481, 0.961], ["O", 0.2561, 0.2265, 0.8108], ["O", 0.8333, 0.6829, 0.9636], ["Ta", 0.7371, 0.6072, 0.7288], ["Ta", 0.8406, 0.8632, 0.9404], ["O", 0.8496, 0.1903, 0.6366], ["O", 0.5436, 0.3117, 0.8504], ["O", 0.5649, 0.7406, 0.8158]]}, "structure_after_r2scan": {"lattice_angstrom": [[9.228, 5.328, 0.0], [-9.228, 5.328, 0.0], [0.0, 0.0, 45.417]], "sites_fractional": [["Si", 0.0011, 0.4962, 0.6021], ["Si", 0.1704, 0.8338, 0.6026], ["Si", 0.0025, 0.0031, 0.6047], ["Si", 0.17, 0.3363, 0.6037], ["Si", 0.3375, 0.6684, 0.6004], ["Si", 0.3327, 0.1654, 0.6033], ["Si", 0.5019, 0.5017, 0.6032], ["Si", 0.6697, 0.8367, 0.6049], ["Si", 0.5033, 0.9998, 0.6041], ["Si", 0.6661, 0.3309, 0.6023], ["Si", 0.8323, 0.6639, 0.6055], ["Si", 0.8368, 0.1711, 0.6024], ["C", 0.1676, 0.6664, 0.5889], ["C", 0.3358, 1.0, 0.5898], ["C", 0.1675, 0.1673, 0.5897], ["C", 0.3367, 0.5011, 0.5891], ["C", 0.5042, 0.8354, 0.5893], ["C", 0.5, 0.3338, 0.5897], ["C", 0.6693, 0.6688, 0.5906], ["C", 0.8356, 0.001, 0.5902], ["C", 0.667, 0.1665, 0.5892], ["C", 0.8343, 0.4994, 0.5903], ["C", 0.0006, 0.8327, 0.5915], ["C", 0.004, 0.3345, 0.5885], ["Si", 0.1666, 0.6666, 0.5474], ["Si", 0.3338, 0.9999, 0.5481], ["Si", 0.1663, 0.1666, 0.5482], ["Si", 0.334, 0.4997, 0.5477], ["Si", 0.5015, 0.8342, 0.5479], ["Si", 0.4996, 0.3333, 0.548], ["Si", 0.6673, 0.6674, 0.5485], ["Si", 0.8337, 0.9998, 0.5484], ["Si", 0.6662, 0.1663, 0.5479], ["Si", 0.8334, 0.5, 0.5482], ["Si", 0.9996, 0.8331, 0.5487], ["Si", 0.0008, 0.3334, 0.5476], ["C", 0.1667, 0.5, 0.5342], ["C", 0.3333, 0.8333, 0.5342], ["C", 0.1667, 1.0, 0.5342], ["C", 0.3333, 0.3333, 0.5342], ["C", 0.5, 0.6667, 0.5342], ["C", 0.5, 0.1667, 0.5342], ["C", 0.6667, 0.5, 0.5342], ["C", 0.8333, 0.8333, 0.5342], ["C", 0.6667, 1.0, 0.5342], ["C", 0.8333, 0.3333, 0.5342], ["C", 0.0, 0.6667, 0.5342], ["C", 0.0, 0.1667, 0.5342], ["Si", 0.1667, 0.5, 0.4925], ["Si", 0.3333, 0.8333, 0.4925], ["Si", 0.1667, 1.0, 0.4925], ["Si", 0.3333, 0.3333, 0.4925], ["Si", 0.5, 0.6667, 0.4925], ["Si", 0.5, 0.1667, 0.4925], ["Si", 0.6667, 0.5, 0.4925], ["Si", 0.8333, 0.8333, 0.4925], ["Si", 0.6667, 1.0, 0.4925], ["Si", 0.8333, 0.3333, 0.4925], ["Si", 0.0, 0.6667, 0.4925], ["Si", 0.0, 0.1667, 0.4925], ["C", 0.1667, 0.6667, 0.4786], ["C", 0.3333, 0.0, 0.4786], ["C", 0.1667, 0.1667, 0.4786], ["C", 0.3333, 0.5, 0.4786], ["C", 0.5, 0.8333, 0.4786], ["C", 0.5, 0.3333, 0.4786], ["C", 0.6667, 0.6667, 0.4786], ["C", 0.8333, 0.0, 0.4786], ["C", 0.6667, 0.1667, 0.4786], ["C", 0.8333, 0.5, 0.4786], ["C", 0.0, 0.8333, 0.4786], ["C", 0.0, 0.3333, 0.4786], ["Si", 0.1667, 0.6667, 0.4371], ["Si", 0.3333, 0.0, 0.4371], ["Si", 0.1667, 0.1667, 0.4371], ["Si", 0.3333, 0.5, 0.4371], ["Si", 0.5, 0.8333, 0.4371], ["Si", 0.5, 0.3333, 0.4371], ["Si", 0.6667, 0.6667, 0.4371], ["Si", 0.8333, 0.0, 0.4371], ["Si", 0.6667, 0.1667, 0.4371], ["Si", 0.8333, 0.5, 0.4371], ["Si", 0.0, 0.8333, 0.4371], ["Si", 0.0, 0.3333, 0.4371], ["C", 1.0, 0.5, 0.4233], ["C", 0.1667, 0.8333, 0.4233], ["C", 0.0, 0.0, 0.4233], ["C", 0.1667, 0.3333, 0.4233], ["C", 0.3333, 0.6667, 0.4233], ["C", 0.3333, 0.1667, 0.4233], ["C", 0.5, 0.5, 0.4233], ["C", 0.6667, 0.8333, 0.4233], ["C", 0.5, 1.0, 0.4233], ["C", 0.6667, 0.3333, 0.4233], ["C", 0.8333, 0.6667, 0.4233], ["C", 0.8333, 0.1667, 0.4233], ["Si", 1.0, 0.5, 0.3816], ["Si", 0.1667, 0.8333, 0.3816], ["Si", 0.0, 0.0, 0.3816], ["Si", 0.1667, 0.3333, 0.3816], ["Si", 0.3333, 0.6667, 0.3816], ["Si", 0.3333, 0.1667, 0.3816], ["Si", 0.5, 0.5, 0.3816], ["Si", 0.6667, 0.8333, 0.3816], ["Si", 0.5, 1.0, 0.3816], ["Si", 0.6667, 0.3333, 0.3816], ["Si", 0.8333, 0.6667, 0.3816], ["Si", 0.8333, 0.1667, 0.3816], ["C", 0.1667, 0.6667, 0.3678], ["C", 0.3333, 0.0, 0.3678], ["C", 0.1667, 0.1667, 0.3678], ["C", 0.3333, 0.5, 0.3678], ["C", 0.5, 0.8333, 0.3678], ["C", 0.5, 0.3333, 0.3678], ["C", 0.6667, 0.6667, 0.3678], ["C", 0.8333, 0.0, 0.3678], ["C", 0.6667, 0.1667, 0.3678], ["C", 0.8333, 0.5, 0.3678], ["C", 0.0, 0.8333, 0.3678], ["C", 0.0, 0.3333, 0.3678], ["H", 0.1667, 0.6667, 0.3442], ["H", 0.3333, 0.0, 0.3442], ["H", 0.1667, 0.1667, 0.3442], ["H", 0.3333, 0.5, 0.3442], ["H", 0.5, 0.8333, 0.3442], ["H", 0.5, 0.3333, 0.3442], ["H", 0.6667, 0.6667, 0.3442], ["H", 0.8333, 0.0, 0.3442], ["H", 0.6667, 0.1667, 0.3442], ["H", 0.8333, 0.5, 0.3442], ["H", 0.0, 0.8333, 0.3442], ["H", 0.0, 0.3333, 0.3442], ["Si", 0.9957, 0.4965, 0.0006], ["Si", 0.1642, 0.8312, 0.999], ["Si", 0.9991, 0.999, 0.0011], ["Si", 0.1666, 0.3357, 0.998], ["Si", 0.3303, 0.6668, 0.9997], ["Si", 0.3325, 0.1658, 0.9999], ["Si", 0.4958, 0.4992, 0.0013], ["Si", 0.6639, 0.83, 0.0005], ["Si", 0.4976, 0.0001, 0.9986], ["Si", 0.6659, 0.3345, 0.0015], ["Si", 0.8322, 0.667, 0.0002], ["Si", 0.8263, 0.1588, 0.0008], ["C", 0.1633, 0.6647, 0.0138], ["C", 0.3308, 0.9992, 0.0129], ["C", 0.1664, 0.1679, 0.0124], ["C", 0.3306, 0.4996, 0.0138], ["C", 0.4991, 0.8336, 0.0132], ["C", 0.4977, 0.3324, 0.0143], ["C", 0.6642, 0.6644, 0.0139], ["C", 0.8311, 0.9956, 0.0146], ["C", 0.6638, 0.1668, 0.0139], ["C", 0.8317, 0.5007, 0.0141], ["C", 0.999, 0.8329, 0.014], ["C", 0.9973, 0.3294, 0.0132], ["Si", 0.1661, 0.6663, 0.0551], ["Si", 0.3328, 0.9998, 0.0549], ["Si", 0.1668, 0.1671, 0.055], ["Si", 0.3323, 0.4997, 0.0553], ["Si", 0.4999, 0.8335, 0.055], ["Si", 0.4994, 0.3328, 0.0557], ["Si", 0.6662, 0.6664, 0.0555], ["Si", 0.8328, 0.9988, 0.0557], ["Si", 0.666, 0.1666, 0.0554], ["Si", 0.8332, 0.5004, 0.0556], ["Si", 0.9999, 0.8331, 0.0554], ["Si", 1.0, 0.3327, 0.055], ["C", 0.1667, 0.5, 0.0692], ["C", 0.3333, 0.8333, 0.0692], ["C", 0.1667, 1.0, 0.0692], ["C", 0.3333, 0.3333, 0.0692], ["C", 0.5, 0.6667, 0.0692], ["C", 0.5, 0.1667, 0.0692], ["C", 0.6667, 0.5, 0.0692], ["C", 0.8333, 0.8333, 0.0692], ["C", 0.6667, 1.0, 0.0692], ["C", 0.8333, 0.3333, 0.0692], ["C", 0.0, 0.6667, 0.0692], ["C", 0.0, 0.1667, 0.0692], ["Si", 0.1667, 0.5, 0.1109], ["Si", 0.3333, 0.8333, 0.1109], ["Si", 0.1667, 1.0, 0.1109], ["Si", 0.3333, 0.3333, 0.1109], ["Si", 0.5, 0.6667, 0.1109], ["Si", 0.5, 0.1667, 0.1109], ["Si", 0.6667, 0.5, 0.1109], ["Si", 0.8333, 0.8333, 0.1109], ["Si", 0.6667, 1.0, 0.1109], ["Si", 0.8333, 0.3333, 0.1109], ["Si", 0.0, 0.6667, 0.1109], ["Si", 0.0, 0.1667, 0.1109], ["C", 0.1667, 0.6667, 0.1248], ["C", 0.3333, 0.0, 0.1248], ["C", 0.1667, 0.1667, 0.1248], ["C", 0.3333, 0.5, 0.1248], ["C", 0.5, 0.8333, 0.1248], ["C", 0.5, 0.3333, 0.1248], ["C", 0.6667, 0.6667, 0.1248], ["C", 0.8333, 0.0, 0.1248], ["C", 0.6667, 0.1667, 0.1248], ["C", 0.8333, 0.5, 0.1248], ["C", 0.0, 0.8333, 0.1248], ["C", 0.0, 0.3333, 0.1248], ["Si", 0.1667, 0.6667, 0.1663], ["Si", 0.3333, 0.0, 0.1663], ["Si", 0.1667, 0.1667, 0.1663], ["Si", 0.3333, 0.5, 0.1663], ["Si", 0.5, 0.8333, 0.1663], ["Si", 0.5, 0.3333, 0.1663], ["Si", 0.6667, 0.6667, 0.1663], ["Si", 0.8333, 0.0, 0.1663], ["Si", 0.6667, 0.1667, 0.1663], ["Si", 0.8333, 0.5, 0.1663], ["Si", 0.0, 0.8333, 0.1663], ["Si", 0.0, 0.3333, 0.1663], ["C", 1.0, 0.5, 0.1801], ["C", 0.1667, 0.8333, 0.1801], ["C", 0.0, 0.0, 0.1801], ["C", 0.1667, 0.3333, 0.1801], ["C", 0.3333, 0.6667, 0.1801], ["C", 0.3333, 0.1667, 0.1801], ["C", 0.5, 0.5, 0.1801], ["C", 0.6667, 0.8333, 0.1801], ["C", 0.5, 1.0, 0.1801], ["C", 0.6667, 0.3333, 0.1801], ["C", 0.8333, 0.6667, 0.1801], ["C", 0.8333, 0.1667, 0.1801], ["Si", 1.0, 0.5, 0.2218], ["Si", 0.1667, 0.8333, 0.2218], ["Si", 0.0, 0.0, 0.2218], ["Si", 0.1667, 0.3333, 0.2218], ["Si", 0.3333, 0.6667, 0.2218], ["Si", 0.3333, 0.1667, 0.2218], ["Si", 0.5, 0.5, 0.2218], ["Si", 0.6667, 0.8333, 0.2218], ["Si", 0.5, 1.0, 0.2218], ["Si", 0.6667, 0.3333, 0.2218], ["Si", 0.8333, 0.6667, 0.2218], ["Si", 0.8333, 0.1667, 0.2218], ["C", 0.1667, 0.6667, 0.2356], ["C", 0.3333, 0.0, 0.2356], ["C", 0.1667, 0.1667, 0.2356], ["C", 0.3333, 0.5, 0.2356], ["C", 0.5, 0.8333, 0.2356], ["C", 0.5, 0.3333, 0.2356], ["C", 0.6667, 0.6667, 0.2356], ["C", 0.8333, 0.0, 0.2356], ["C", 0.6667, 0.1667, 0.2356], ["C", 0.8333, 0.5, 0.2356], ["C", 0.0, 0.8333, 0.2356], ["C", 0.0, 0.3333, 0.2356], ["H", 0.1667, 0.6667, 0.2592], ["H", 0.3333, 0.0, 0.2592], ["H", 0.1667, 0.1667, 0.2592], ["H", 0.3333, 0.5, 0.2592], ["H", 0.5, 0.8333, 0.2592], ["H", 0.5, 0.3333, 0.2592], ["H", 0.6667, 0.6667, 0.2592], ["H", 0.8333, 0.0, 0.2592], ["H", 0.6667, 0.1667, 0.2592], ["H", 0.8333, 0.5, 0.2592], ["H", 0.0, 0.8333, 0.2592], ["H", 0.0, 0.3333, 0.2592], ["O", 0.3934, 0.9658, 0.7225], ["Y", 0.036, 0.6632, 0.9331], ["Ta", 0.1273, 0.4835, 0.7773], ["O", 0.6582, 0.3487, 0.9644], ["O", 0.4386, 0.7658, 0.907], ["O", 0.667, 0.8424, 0.6415], ["Y", 0.1675, 0.7462, 0.7301], ["O", 0.5361, 0.2763, 0.9058], ["O", 0.5391, 0.029, 0.8809], ["Y", 0.3331, 0.5561, 0.9276], ["O", 0.783, 0.4569, 0.8841], ["O", 0.0153, 0.499, 0.6387], ["O", 0.7772, 0.4774, 0.6949], ["O", 0.0234, 0.9336, 0.8489], ["Y", 0.0094, 0.4894, 0.8603], ["O", 0.0325, 0.4712, 0.81], ["O", 0.0589, 0.0426, 0.7577], ["O", 0.8332, 0.2631, 0.8547], ["Y", 0.786, 0.0555, 0.6727], ["O", 0.473, 0.1876, 0.77], ["Ta", 0.0029, 0.1495, 0.731], ["O", 0.1169, 0.7483, 0.8857], ["Ta", 0.5973, 0.4599, 0.8761], ["O", 0.2543, 0.5702, 0.8596], ["O", 0.4894, 0.4903, 0.9646], ["O", 0.9701, 0.6511, 0.8387], ["O", 0.5972, 0.8665, 0.7034], ["O", 0.7304, 0.652, 0.864], ["Ta", 0.4546, 0.2273, 0.8092], ["Y", 0.4298, 0.0843, 0.6732], ["O", 0.4775, 0.3095, 0.6869], ["O", 0.647, 0.1463, 0.6995], ["O", 0.8213, 0.6512, 0.642], ["O", 0.7606, 0.212, 0.914], ["O", 0.2015, 0.2443, 0.7183], ["O", 0.1552, 0.8241, 0.9636], ["O", 0.6451, 0.6188, 0.6922], ["O", 0.327, 0.6654, 0.9644], ["O", 0.3272, 0.158, 0.6391], ["O", 0.8661, 0.7556, 0.7952], ["Ta", 0.5873, 0.994, 0.7291], ["Ta", 0.6812, 0.2273, 0.8787], ["O", 0.3498, 0.1871, 0.9626], ["Ta", 0.9471, 0.7587, 0.8672], ["O", 0.2849, 0.6625, 0.6919], ["Ta", 0.5059, 0.3392, 0.9429], ["Y", 0.1838, 0.1984, 0.6697], ["O", 0.5435, 0.9466, 0.7712], ["O", 0.9351, 0.003, 0.6988], ["O", 0.0418, 0.2948, 0.7617], ["Y", 0.0714, 0.9555, 0.8013], ["O", 0.9783, 0.4836, 0.9646], ["Y", 0.6152, 0.9748, 0.929], ["Ta", 0.6728, 0.6333, 0.7929], ["O", 0.6746, 0.8249, 0.9635], ["Y", 0.4938, 0.6845, 0.6713], ["O", 0.654, 0.3339, 0.6388], ["Ta", 0.3732, 0.8792, 0.7918], ["Ta", 0.1645, 0.6526, 0.6596], ["O", 0.6345, 0.6484, 0.753], ["Y", 0.8443, 0.3445, 0.7237], ["O", 0.9388, 0.7543, 0.7262], ["Ta", 0.383, 0.5762, 0.831], ["O", 0.3362, 0.6713, 0.6368], ["O", 0.7507, 0.4635, 0.7511], ["O", 0.0981, 0.4941, 0.9101], ["O", 0.1821, 0.3457, 0.6391], ["O", 0.2911, 0.4756, 0.7975], ["O", 0.0069, 0.0074, 0.6412], ["O", 0.9933, 0.994, 0.9641], ["Y", 0.9682, 0.3047, 0.938], ["O", 0.4448, 0.4641, 0.852], ["O", 0.2759, 0.6945, 0.7692], ["O", 0.1761, 0.8222, 0.6398], ["O", 0.2155, 0.9022, 0.773], ["O", 0.5002, 0.0049, 0.9634], ["O", 0.788, 0.1035, 0.7407], ["O", 0.2052, 0.0076, 0.6929], ["O", 0.9163, 0.7702, 0.9115], ["Y", 0.3453, 0.8221, 0.8725], ["O", 0.8126, 0.1362, 0.9657], ["O", 0.0553, 0.683, 0.6873], ["O", 0.5873, 0.4387, 0.8027], ["O", 0.5076, 0.486, 0.911], ["O", 0.402, 0.0253, 0.8206], ["O", 0.9664, 0.261, 0.6994], ["O", 0.5105, 0.5093, 0.6404], ["O", 0.3791, 0.7707, 0.8244], ["O", 0.5057, 0.9974, 0.64], ["Ta", 0.6344, 0.4573, 0.6664], ["O", 0.8077, 0.9558, 0.9139], ["O", 0.0354, 0.526, 0.7444], ["Y", 0.2831, 0.1078, 0.7396], ["Y", 0.9838, 0.841, 0.6756], ["O", 0.1686, 0.3453, 0.9617], ["O", 0.2685, 0.1847, 0.8081], ["O", 0.835, 0.6779, 0.9639], ["Ta", 0.7537, 0.6017, 0.7274], ["Ta", 0.8466, 0.8532, 0.9408], ["O", 0.8423, 0.1865, 0.6372], ["O", 0.5586, 0.2882, 0.85], ["O", 0.5786, 0.7065, 0.8156]]}, "definitions": "The barrier for holes is the channel's valence edge less the insulator's, and that for electrons is the insulator's conduction edge less the channel's. By our own rule, the glass's valence edge passes over one filled level for every 20 anions, which in oxides usually puts it 0.2 to 0.7 eV under the highest, and with nitrogen can put it further. Its conduction edge passes over up to as many empty levels that are spread over fewer than ten atoms.", "run_times": ["r²SCAN and HSE06 on the channel's crystal (8 atoms): 8 s on 16 vCPUs (Intel Xeon).", "melt, quench and vibrations of the glass with PET-MAD, 6 runs (96 atoms): 1,339 to 1,531 s each on 4 vCPUs (AMD EPYC).", "r²SCAN relaxation of the glass in the DFT code, 6 runs (96 atoms): 94 to 526 s each on 16 vCPUs (AMD EPYC, Intel Xeon).", "levels of the glass in the DFT code, once with HSE06 and twice with dielectric-dependent PBE0, 6 runs (96 atoms): 187 to 313 s each on 16 vCPUs (AMD EPYC, Intel Xeon).", "melt and quench of the insulator on the channel with PET-MAD, 10 runs (270 atoms): 645 to 1,367 s each on 16 vCPUs (AMD EPYC, Intel Xeon).", "r²SCAN relaxation of the stack in the DFT code, 10 runs (366 atoms): 173 to 616 s each on 16 vCPUs (AMD EPYC, Intel Xeon)."]}